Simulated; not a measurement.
{"formula": "Zn(NH3)CO3", "space_group": "Pna2_1", "property": "Seebeck coefficient against doping and temperature", "of": {"carriers": "holes"}, "method": {"name": "Boltzmann equation at a constant relaxation time, on HSE06's bands with spin–orbit coupling, as our own script fitted them to its levels and r²SCAN's", "program": "The DFT code and BoltzTraP2 26.3.1", "known_error": "In our only tests with gaps over 1 eV in r²SCAN, on three oxides and TiCoSb, whose gaps reach 2.2 eV, it fell short of all 14 measured coefficients, typically by a third. Our checks add no k-points between the lines that a note describes, so a value can occasionally be off by several times what they show, above all where many bands cross near an edge, as in a supercell."}, "notes": ["Each mass is that of one parabolic band with as many holes and the same conductivity or Seebeck coefficient.", "The values without an axis are for grains of all orientations side by side.", "While one sign of carrier conducts, the coefficient depends on how the relaxation time changes with energy, and not on its length. The second set of values has scattering in proportion to the density of states, which in doped crystals missed measurements by more, nearly always falling short, and sometimes had the wrong sign.", "Doping only moves the Fermi level in the static crystal's bands, which is crude at 10²¹ per cm³. Phonon drag and polarons are left out, and whether the crystal can be so doped or so heated isn't calculated.", "The remaining notes are on the crystal's structure and ground state.", "The gap in r²SCAN+rVV10 is typically 20 to 30% too narrow, by our tests."], "caution": "Some of these results are doubtful; see the notes after them.", "structure": {"cell": {"a": 9.197, "b": 7.544, "c": 5.256}, "sites": [["Zn", "4a", 0.1426, 0.1825, 0], ["C", "4a", 0.122, 0.8616, 0.2578], ["O", "4a", 0.0148, 0.1065, 0.7241], ["O", "4a", 0.1606, 0.7188, 0.3731], ["O", "4a", 0.218, 0.9687, 0.1745], ["N", "4a", 0.0607, 0.3455, 0.2605], ["H", "4a", 0.0446, 0.6304, 0.7112], ["H", "4a", 0.0612, 0.2818, 0.4321], ["H", "4a", 0.11, 0.4654, 0.2861]], "relaxed_in": "r²SCAN+rVV10", "starting_structure": "a calculated one from the Materials Project"}, "values": {"net_doping_per_cm3": [1e+18, 1e+19, 1e+20, 1e+21], "seebeck_coefficient_microvolt_per_K": {"300 K": [700, 502, 309, 147], "600 K": [794, 595, 398, 205], "900 K": [824, 626, 428, 229]}, "seebeck_coefficient_with_scattering_by_density_of_states_microvolt_per_K": {"300 K": [621, 423, 230, 82], "600 K": [744, 546, 350, 175], "900 K": [802, 604, 406, 216]}, "seebeck_coefficient_by_axis_microvolt_per_K": {"a": {"300 K": [669, 470, 275, 96], "600 K": [750, 552, 354, 163], "900 K": [791, 592, 394, 199]}, "b": {"300 K": [712, 514, 321, 159], "600 K": [804, 605, 408, 213], "900 K": [831, 633, 435, 235]}, "c": {"300 K": [712, 514, 322, 164], "600 K": [805, 607, 409, 215], "900 K": [830, 631, 433, 233]}}, "conductivity_over_relaxation_time_1e18_per_ohm_m_s": {"300 K": [0.0056, 0.056, 0.55, 4.8], "600 K": [0.0044, 0.044, 0.44, 4.1], "900 K": [0.0037, 0.037, 0.37, 3.6]}, "conductivity_over_relaxation_time_by_axis_1e18_per_ohm_m_s": {"a": {"300 K": [0.0046, 0.045, 0.44, 3.1], "600 K": [0.0025, 0.025, 0.25, 2.1], "900 K": [0.0018, 0.018, 0.18, 1.6]}, "b": {"300 K": [0.0082, 0.082, 0.81, 7.5], "600 K": [0.007, 0.07, 0.7, 6.8], "900 K": [0.0062, 0.062, 0.62, 6.0]}, "c": {"300 K": [0.0041, 0.041, 0.41, 3.8], "600 K": [0.0036, 0.036, 0.36, 3.5], "900 K": [0.0032, 0.032, 0.32, 3.1]}}, "fermi_level_below_the_valence_band_top_eV": {"300 K": [-0.14, -0.08, -0.02, 0.06], "600 K": [-0.35, -0.23, -0.11, 0.02], "900 K": [-0.58, -0.4, -0.22, -0.03]}, "conductivity_mass_in_electron_masses": {"300 K": [5.0, 5.0, 5.1, 5.9], "600 K": [6.4, 6.4, 6.5, 6.9], "900 K": [7.5, 7.5, 7.6, 7.9]}, "seebeck_mass_in_electron_masses": {"300 K": [5.0, 5.0, 5.1, 5.9], "600 K": [5.1, 5.1, 5.1, 5.0], "900 K": [4.3, 4.3, 4.3, 4.1]}, "highest_power_factor_over_relaxation_time_1e10_W_per_m_K2_s": {"300 K": 10, "600 K": 17, "900 K": 19}, "doping_at_that_power_factor_per_cm3": {"300 K": 1e+21, "600 K": 1e+21, "900 K": 1e+21}, "seebeck_coefficient_at_that_power_factor_microvolt_per_K": {"300 K": 147, "600 K": 205, "900 K": 229}, "gap_of_these_bands_eV": 5.8}, "ground_state": {"method": "r²SCAN+rVV10", "program": "dft", "energy_above_hull_meV_per_atom": 3, "magnetic_order": "none"}, "notes_on_the_results": {"notes": ["The holes are so heavy that they may hop rather than move in bands, which the calculation assumes.", "The bands are r²SCAN's, corrected by a fit to HSE06's own levels at 38 k-points. Near the edges the fit misses a point that is left out of it by about 1 meV, on average.", "The bands have a gap of 5.80 eV, against a gap of 4.42 eV in r²SCAN with spin–orbit coupling.", "Within 0.3 eV of their top, the valence bands have maxima at Γ (one valley), at the zone-boundary point k = (0.5, 0, 0) (one valley, 0.09 eV lower) and at the zone-boundary point k = (0, 0.5, 0.5) (one valley, 0.11 eV lower). Here k is in the reciprocal axes of the conventional cell. Valleys with a barrier of under 15 meV between them count as one. Where two bands cross, the interpolation can make the crossing look like a valley.", "The sums count the calculated bands' states within 1.2 eV of the band edges, with BoltzTraP2's limit on the Fermi function's argument (fd._FD_XMAX) set to 60. For the second set, our script finds the mean squared velocity at each energy in bins of 0.005 meV, on up to eight randomly shifted k-meshes.", "BoltzTraP2 interpolated the bands from 309 k-points that symmetry leaves distinct, and misses further points near the edges by about 1 meV. The crystal's lattice planes lie up to 9.2 Å apart, so each k-point near a band edge was put on a line of 12 across the zone, at right angles to those planes. As a check, the sums were repeated with lines of half as many, and with a Fourier series that is smoother from one line to the next, each time with other random shifts. That changes the given tables of Seebeck coefficients and conductivities by 2% or less, with a coefficient's size taken as at least 86 μV/K and at most 500.", "The highest power factor is sought among the dopings of 10¹⁷ to 10²¹ per cm³ that give the coefficient the carriers' own sign, and leave the Fermi level within 0.5 eV of the gap. At 300, 600 and 900 K it is still rising at one of those limits."]}, "run_times": {"this_property": ["r²SCAN single point (36 atoms, 45 k-points): 16 s on 4 vCPUs (AMD EPYC).", "r²SCAN single point (36 atoms, 120 k-points): 16 s on 16 vCPUs (AMD EPYC).", "r²SCAN single point with band energies (36 atoms, 45 k-points, bands at 54 k-points): 19 s on 16 vCPUs (AMD EPYC).", "r²SCAN single point with band energies (36 atoms, 45 k-points, bands at 4 k-points): 25 s on 4 vCPUs (AMD EPYC).", "r²SCAN+SOC single point with band energies, 5 runs (36 atoms, 45 k-points): from 11 s (bands at 6 k-points) to 2.7 min (bands at 68 k-points) on 16 vCPUs, summing to 4.4 min.", "Gaussian-process model of a hybrid's correction to the bands, 3 runs: 1 to 2 s each on 4 vCPUs (AMD EPYC), summing to 4 s.", "HSE06+SOC single point with band energies, 4 runs (36 atoms, 18 k-points, light settings): from 3.3 min (bands at 6 k-points) to 7.8 min (bands at 9 k-points) on 32 vCPUs (Intel Xeon), summing to 19 min.", "r²SCAN+SOC single point with band energies, 3 runs (36 atoms, 45 k-points): from 65 s (bands at 69 k-points) to 2.5 min (bands at 68 k-points) on 16 vCPUs (Intel Xeon), summing to 5.0 min.", "BoltzTraP2, band interpolation and Boltzmann transport, 3 runs (36 atoms, 24 bands): from 31 s to 38 s (both of those: 309 irreducible k-points) on 4 vCPUs (Intel Xeon), summing to 1.7 min.", "BoltzTraP2, band interpolation and search for valleys (36 atoms, 24 bands, 109 irreducible k-points): 4 s on 4 vCPUs (Intel Xeon).", "Together these used 13 vCPU-hours."]}}